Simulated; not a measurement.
{"formula": "LaGdV2O8", "space_group": "I-4m2", "property": "relaxed structure and formation energy", "method": {"name": "r²SCAN", "program": "dft", "known_error": "On oxides and halides in our tests, it missed measured formation enthalpies by 0.07 eV per atom and volumes by 1% on average. Its competing phases and elements may have used any of our builds. Put on one zero, their energies agreed within 0.13 meV per atom in nine of ten, but about one magnetic run in fifty ended in another state."}, "notes": ["A learned potential took the relaxation's first steps, and DFT finished it. No distortion of lower symmetry was looked for, except any that an order of spins or orbitals brings, so the crystal may be unstable against one.", "The hull is built from a list of measured and predicted phases of these elements, in the same method. Most of those were relaxed by a learned potential and then loosely by DFT, which in a few left the potential's cell as it was.", "In our tests the cohesive energies of 22 transition metals missed by 0.4 eV per atom on average, and a compound carries its elements' errors in proportion.", "A label such as V1 counts that element's sites, in the structure's order.", "Our list of phases has no other structure of this formula, so none was compared.", "In a wide-gap oxide of Ti, V, Nb, Ta, Mo or W, the gap in r²SCAN is typically 0 to 15% below the measured edge of absorption, by our tests.", "r²SCAN can choose the wrong magnetic order, or give one to a crystal that really has none."], "caution": "Some of these results are doubtful; see the notes after them.", "structure": {"cell": {"a": 7.342, "c": 6.442}, "sites": [["La", "2a", 0, 0, 0], ["Gd", "2c", 0, 0.5, 0.25], ["V", "2b", 0, 0, 0.5], ["V", "2d", 0, 0.5, 0.75], ["O", "8i", 0.183, 0, 0.6649], ["O", "8i", 0.3237, 0, 0.0771]], "relaxed_in": "r²SCAN", "before_relaxation": {"source": "a guess, made by putting other elements into another crystal's structure, and relaxing or resizing it with learned potentials", "space_group": "I-4m2", "cell": {"a": 7.349, "c": 6.441}, "sites": [["La", "2a", 0, 0, 0], ["Gd", "2c", 0, 0.5, 0.25], ["V", "2b", 0, 0, 0.5], ["V", "2d", 0, 0.5, 0.75], ["O", "8i", 0.1836, 0, 0.6659], ["O", "8i", 0.3229, 0, 0.0761]]}}, "values": {"formation_energy_eV_per_atom": -3.259, "energy_above_hull_meV_per_atom": 10, "cohesive_energy_eV_per_atom": 6.59, "band_gap_eV": 3.37, "gap_is_direct": false, "least_direct_gap_eV": 3.38, "density_g_per_cm3": 5.03, "volume_Å3_per_atom": 14.47, "magnetic_order": "ferromagnetic", "kind_of_order_is_decided_in_this_method": false, "net_moment_μB_per_formula_unit": 7.0, "dimensions_of_bonding": 3, "is_polar": false, "nearest_neighbours_Å": {"V–O": 1.71, "Gd–O": 2.39, "La–O": 2.43}, "neighbours": {"La": "8 O (4 at 2.43 and 4 at 2.54 Å)", "Gd": "8 O (4 at 2.39 and 4 at 2.47 Å) [distorted GdO₈ triangular dodecahedron]", "V1": "4 O at 1.71 Å [VO₄ tetrahedron, angles 103 to 113°]", "V2": "4 O at 1.71 Å [VO₄ tetrahedron, angles 99 to 115°]", "O1": "1 V at 1.71 Å, 1 Gd at 2.39 Å and 1 La at 2.54 Å", "O2": "1 V at 1.71 Å, 1 La at 2.43 Å and 1 Gd at 2.47 Å"}, "shortest_distances_of_other_pairs_Å": {"La–V": 3.22, "Gd–V": 3.22}, "lowest_mixture_of_other_formulas": [{"formula": "GdVO4", "space_group": "I4_1/amd", "share_of_atoms": 0.5, "formation_energy_eV_per_atom": -3.251, "structure_is_from": "the Materials Project"}, {"formula": "LaVO4", "space_group": "I4_1/amd", "share_of_atoms": 0.5, "formation_energy_eV_per_atom": -3.287, "structure_is_from": "the Materials Project"}], "energy_above_that_mixture_meV_per_atom": 10}, "notes_on_the_results": {"notes": ["The lowest orders that were compared lie within 1 meV per magnetic atom of each other, so in this method the crystal would order only below about 10 K, if at all, unless other pairs of spins couple more strongly.", "Through its 8 O, La shares edges with 4 Gd and 2 V, and corners with 4 V. Through its 8 O, Gd shares edges with 4 La and 2 V, and corners with 4 V. Through its 4 O, V1 shares edges with 2 La, and corners with 4 Gd. Through its 4 O, V2 shares edges with 2 Gd, and corners with 4 La.", "The formation energy is relative to double hcp La, ferromagnetic hcp Gd, bcc V and O₂ molecules.", "The LaVO₄ in the mixture lies 10 meV per atom below a measured form, which is in space group P2_1/c (COD 2300278).", "The relaxed crystal is itself among the listed phases, one built by analogy with a form of GdYV₂O₈.", "The magnetic order is undecided, since the lowest states are too close to rank with confidence.", "The band gap is indirect, from the zone-boundary point k = (0.5, 0, 0.5) to Γ. Both edges of the gap belong to the majority spin. The least direct gap within one spin lies at Γ. Here k is in the reciprocal axes of the conventional cell."]}, "run_times": {"relaxation_and_ground_state": ["The learned potential PET-OMat, first guess at the structure, which DFT may not use (12 atoms): 11 s on 4 vCPUs (AMD EPYC).", "r²SCAN single point, 7 runs (spin-polarised): from 15 s (12 atoms, 45 k-points, light settings) to 54 s (12 atoms, 6×6×6 k-mesh) on 4 vCPUs (Intel Xeon), summing to 4.0 min.", "r²SCAN single point, 4 runs (spin-polarised): from 18 s (24 atoms, 32 k-points, light settings) to 55 s (48 atoms, 4×4×4 k-mesh) on 16 vCPUs (Intel Xeon), summing to 2.4 min.", "r²SCAN relaxation (12 atoms, 45 k-points, spin-polarised, 6 steps): 30 s on 4 vCPUs (Intel Xeon).", "r²SCAN single point with band energies, 2 runs (12 atoms, 256 k-points, spin-polarised): 12 s (bands at 22 k-points) and 24 s (bands at 60 k-points) on 16 vCPUs (Intel Xeon).", "Together these used 67 vCPU-minutes."]}}